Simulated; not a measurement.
{"formula": "Rh2ZnIn", "space_group": "P4/mmm", "property": "orbital make-up of the electronic states", "method": {"name": "r²SCAN, with Löwdin's projections of the states", "program": "our DFT code", "known_error": "In our tests on 61 crystals, our DFT code and VASP agreed within 0.05 eV on a centre and 1 point on a share nine times in ten, but another choice of orbitals often changes a share by 10 to 60% of itself, and typically moves a centre by 0.1 eV, or by 0.3 for an early metal's d and 0.7 for a metal's p."}, "notes": ["Our DFT code projects the states on free atoms' orbitals, made orthogonal by Löwdin's method, and our own script averages over energy, so counts and shares are approximate.", "A shell's centre is the mean energy of the middle 80% of its filled states, over all its element's atoms, and its marks are the means around their 10% and 90% points. Its count includes its share of the bonds, so a formally empty shell has one too.", "In our tests against measurement (in arXiv:1505.05245 and arXiv:2007.11150), r²SCAN put the d states of Zn and Cd 1.6 to 3.2 eV too high.", "Energies are from the Fermi level, and states are counted down to −12 eV, or −17 for Zn 3d, In 5s and In 5p. A shell may have gaps between its marks, so its centre is a mean and needn't be a level. Weight in a distant band can pull a mark far out, and the centre too.", "Densities of states are of both spins, and are converged to about 5%, except beside narrow peaks and in dips. Those at the Fermi level are averaged over about 0.1 eV, so beside a steep edge they take in its tail.", "The rest of the states lies in shells that aren't named, such as most elements' outer s, or in no orbital, as between the atoms. Most metals' empty p shells aren't projected on, so their neighbours' counts and shares take in part of that weight.", "These states are calculated without spin–orbit coupling, which would split In 5p."], "values": {"filled_shells": {"Rh 4d": {"electrons_per_atom": 8.6, "centre_eV": -2.08, "lower_mark_eV": -4.3, "upper_mark_eV": -0.8}, "Zn 3d": {"electrons_per_atom": 10.0, "centre_eV": -6.85, "lower_mark_eV": -7.1, "upper_mark_eV": -6.2}, "In 5s": {"electrons_per_atom": 1.1, "centre_eV": -6.66, "lower_mark_eV": -8.7, "upper_mark_eV": -3.3}, "In 5p": {"electrons_per_atom": 2.2, "centre_eV": -3.86, "lower_mark_eV": -7.0, "upper_mark_eV": -1.2}}, "states_at_the_fermi_level_per_eV_per_atom": 0.32, "mean_states_per_eV_per_atom_in_ranges_from_the_fermi_level": {"−1.5 to 0 eV": 1.14, "−0.3 to 0 eV": 0.37, "0 to 0.3 eV": 0.28, "0 to 1.5 eV": 0.31}, "shares_at_the_fermi_level_percent": {"Rh 4d": 77, "In 5p": 10, "In 5s": 2, "Zn 3d": 1, "the rest": 9}, "states_at_the_fermi_level_per_eV_per_atom_of_its_element": {"Rh 4d": 0.49, "Zn 3d": 0.011, "In 5s": 0.024, "In 5p": 0.13}}, "structure": {"cell": {"a": 4.368, "c": 3.129}, "sites": [["Rh", "2e", 0, 0.5, 0.5], ["Zn", "1a", 0, 0, 0], ["In", "1c", 0.5, 0.5, 0]], "relaxed_in": "r²SCAN", "starting_structure": "a calculated one from the Open Quantum Materials Database"}, "ground_state": {"method": "r²SCAN", "program": "our DFT code", "energy_above_hull_meV_per_atom": 20, "magnetic_order": "none"}, "notes_on_the_results": {"notes": ["Within 1.5 eV of the Fermi level the density of states, per eV and atom and averaged over about 0.1 eV, is highest (2.02) at −1.05 eV. It stays above half of that from −2.18 to −0.63 eV, which reaches beyond those 1.5 eV. Within 1.5 eV of the Fermi level it is lowest (0.15) at +0.45 eV.", "The remaining notes are on the crystal's structure and ground state.", "The crystal lies 20 meV per atom above another structure of this formula, one from the Materials Project in space group Fm-3m."]}, "run_times": {"this_property": ["Our DFT code, r²SCAN single point with density of states (4 atoms, 704 k-points, 4,725-point k-mesh for the density of states): 51 s on 4 vCPUs (Intel Xeon)."]}}